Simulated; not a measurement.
{"formula": "Y2RhCu3", "space_group": "Fmmm", "property": "plasma frequency and Fermi velocity", "method": {"name": "r²SCAN", "program": "The DFT code and BoltzTraP2 26.3.1", "known_error": "In our tests on 28 metals, its plasma frequencies missed the measured ones by 13% in the median and were mostly too high, most of all in the magnets Fe and FeSn, at 1.7 and 2.6 times the measured."}, "notes": ["BoltzTraP2 interpolated the bands from 8557 irreducible k-points. The sums over the Fermi surface are at 300 K, without spin–orbit coupling. The plasma frequency is Drude's, unscreened. All electrons are taken to have one mean free path λ, which isn't calculated. Correlations that make electrons heavier are left out."], "values": {"plasma_frequency_eV": 4.04, "rms_fermi_velocity_1e5_m_per_s": 4.48, "resistivity_times_mean_free_path_1e-16_ohm_m2": 14.9, "lowest_plasma_frequency_eV": 3.54, "highest_plasma_frequency_eV": 4.45, "resistivity_times_mean_free_path_along_best_axis_1e-16_ohm_m2": 12.5, "resistivity_times_mean_free_path_along_worst_axis_1e-16_ohm_m2": 19.2}, "structure": {"cell": {"a": 7.258, "b": 8.487, "c": 14.377}, "sites": [["Y", "8f", 0.25, 0.25, 0.25], ["Y", "8g", 0.2449, 0, 0], ["Rh", "8i", 0, 0, 0.1621], ["Cu", "8i", 0, 0, 0.335], ["Cu", "16m", 0, 0.2427, 0.4178]], "relaxed_in": "r²SCAN", "starting_structure": "a calculated one from the Alexandria database"}, "ground_state": {"method": "r²SCAN", "program": "dft", "energy_above_hull_meV_per_atom": 68, "magnetic_order": "none"}, "notes_on_the_results": {"notes": ["The plasma frequency is 4.45 eV along b, 4.07 along c and 3.54 along a, with a root mean square of 4.04. On their own k-mesh, these sums have 0.57 states per eV and atom at the Fermi level.", "The resistivity times λ is 12.5 × 10⁻¹⁶ Ω m² along b, 14.4 along c and 19.2 along a, with a harmonic mean of 14.9."]}, "run_times": {"this_property": ["r²SCAN single point with band energies, 25 runs (12 atoms, 192 k-points): from 11 s (bands at 79 k-points) to 95 s (bands at 778 k-points) on 16 vCPUs, summing to 13 min.", "BoltzTraP2, band interpolation and Boltzmann transport, 5 runs (12 atoms, 6 bands): from 3 s (79 irreducible k-points) to 46 s (2,735 irreducible k-points) on 4 vCPUs (AMD EPYC), summing to 68 s.", "BoltzTraP2, band interpolation and Boltzmann transport (12 atoms, 6 bands, 8,557 irreducible k-points): 4.0 min on 32 vCPUs (AMD EPYC).", "Together these used 5.6 vCPU-hours."]}}